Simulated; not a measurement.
{"formula": "BaLaAuTe2S", "space_group": "Cmcm", "property": "large polarons", "method": {"name": "r²SCAN+rVV10, by Fröhlich's model and Feynman's solution of it, from the band masses, the Born charges and the vibrations at Γ, with the response to a field in r²SCAN", "program": "dft", "known_error": "In our tests on six simple semiconductors and halides, the electrons' coupling lay within 20% of the value that follows from measurements in five (listed by Devreese, arXiv:cond-mat/0004497) and was half of it in CuCl (whose measured phonon we took from memory), and holes, edges of d or f bands and compounds of Pb, Bi or Po weren't tested."}, "notes": ["Spin–orbit coupling is left out. Where an edge is made of the levels of Au or Te, other than s levels, it can change that carrier's mass severalfold, and the other values change with the mass.", "Masses are in electron masses, at the polar phonons' energy from each band edge, and α is the Fröhlich coupling. The model leaves out short-range forces, which can trap a carrier whatever its α.", "Here k is in the reciprocal vectors of the cell that is given.", "The remaining notes are on the crystal's structure and ground state.", "Without spin–orbit coupling, a narrow gap in r²SCAN+rVV10 of a compound of Sb, Te, Hg or Tl can be too wide as well as too narrow."], "caution": "Some of these results are doubtful; see the notes after them.", "values": {"electron_frohlich_coupling": null, "electron_polaron_binding_meV": null, "electron_polaron_mass_m_e": null, "hole_frohlich_coupling": null, "hole_polaron_binding_meV": null, "hole_polaron_mass_m_e": null, "mean_longitudinal_polar_phonon_meV": null}, "structure": {"cell": {"a": 4.458, "b": 14.866, "c": 10.985}, "sites": [["Ba", "4c", 0, 0.2761, 0.25], ["La", "4a", 0, 0, 0], ["Au", "4c", 0, 0.5256, 0.25], ["Te", "8f", 0, 0.3507, 0.5624], ["S", "4c", 0, 0.931, 0.25]], "relaxed_in": "r²SCAN+rVV10", "starting_structure": "a calculated one from the Open Quantum Materials Database"}, "ground_state": {"method": "r²SCAN+rVV10", "program": "dft", "energy_above_hull_meV_per_atom": 52, "magnetic_order": "none"}, "notes_on_the_results": {"notes": ["A vibration at Γ is imaginary, at 21i cm⁻¹, so the crystal would distort. That vibration's kinetic energy is 73% Au and 16% Te.", "ε∞ is 8.21. What follows is for the undistorted crystal, and leaves out any vibration that stays imaginary with the long wave's own field. By the others, 1/ε∞ − 1/ε₀, as a mean over directions, is 0.0570. The longitudinal polar modes that screen most lie between 15 and 29 meV. Of all this, only ε∞ counts as a value.", "Electrons, at the zone-boundary point k = (0, 1, 0): the conductivity mass is 0.48, and α uses ⟨√m⟩² = 0.52, over 2 bands. Summed over the polar modes, α is 1.03, and with a mean phonon of 22 meV the length √(ħ/2mω) is 18.2 Å. The polaron is bound by 23.1 meV, and its mass is 0.59. With the band's anisotropy, the coupling is taken to add to the polaron's mass as α = 1.13 would in a round band. By direction and band, the masses run from about 0.27 to 0.97 or more, so one mass stands for them only roughly. None of these numbers for the electrons counts as a value, since the crystal would distort.", "Holes, at Γ: the conductivity mass is 0.38, and α uses ⟨√m⟩² = 0.47. Summed over the polar modes, α is 0.98, and with a mean phonon of 22 meV the length √(ħ/2mω) is 19.0 Å. The polaron is bound by 22.2 meV, and its mass is 0.48. With the band's anisotropy, the coupling is taken to add to the polaron's mass as α = 1.31 would in a round band. By direction and band, the masses run from about 0.17 to 1.9 or more, so one mass stands for them only roughly. None of these numbers for the holes counts as a value, since the crystal would distort.", "With so narrow a calculated gap, ε∞ and a light band's mass can be far off, and the polarons' values with them."]}, "run_times": {"this_property": ["r²SCAN+rVV10 finite-difference Γ-point phonons with their ground state, 2 runs (12 atoms): 4.0 min (80 k-points) and 8.2 min (288 k-points) on 16 vCPUs (Intel Xeon).", "r²SCAN DFPT permittivity and Born charges with their ground state (12 atoms, 80 k-points, further k-points of its own for the field's response): 66 s on 16 vCPUs (AMD EPYC).", "r²SCAN+rVV10 single point with band energies, 2 runs (12 atoms, 45 k-points, bands at 56 k-points): 11 to 12 s each on 16 vCPUs (Intel Xeon).", "Together these used 3.6 vCPU-hours."]}}